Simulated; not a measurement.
{"formula": "RbOs2O6", "space_group": "Fd-3m", "property": "a calculation that gave no result", "of": {"calculation": "magnetocrystalline anisotropy", "settings": {"functional": "r2SCAN", "self-consistent": false}}, "method": {"name": "magnetocrystalline anisotropy, for the crystal as relaxed in r²SCAN", "program": "dft"}, "notes": ["The remaining notes are on the crystal's structure and ground state.", "Without a U, r²SCAN can turn an insulating oxide or halide with moments into a metal.", "The magnetic orders were compared without spin–orbit coupling, which is strong on Os, and can change which is lowest.", "r²SCAN can give a metal moments that are too large, or that the real one lacks, and can choose the wrong order."], "caution": "The crystal's structure or ground state is in some doubt; see the notes after the results.", "structure": {"origin_choice": 2, "cell": {"a": 10.113}, "sites": [["Rb", "8a", 0.125, 0.125, 0.125], ["Os", "16d", 0.5, 0.5, 0.5], ["O", "48f", 0.434, 0.125, 0.125]], "relaxed_in": "r²SCAN", "starting_structure": "a measured one from the Crystallography Open Database"}, "ground_state": {"method": "r²SCAN", "program": "dft", "energy_above_hull_meV_per_atom": 0, "magnetic_order": "antiferromagnetic"}, "notes_on_the_results": {"notes": ["The anisotropy is not settled, since the spins' response to spin–orbit coupling could not be solved.", "The remaining notes are on the crystal's structure and ground state.", "In its magnetic order, a distortion shifts atoms by up to 0.08 Å, which is averaged out in the structure that is given.", "Spin–orbit coupling takes the ground state's density of states at the Fermi level from 0.25 to 0.33 per eV per atom."]}, "run_times": {"this_calculation": ["r²SCAN single point with force-theorem magnetic anisotropy, stopped by an error (36 atoms, 72 k-points, spin-polarised): 5.6 min on 16 vCPUs (AMD EPYC)."]}}